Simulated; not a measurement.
{"material": "amorphous Si₈₄B₁₀Ba₆ oxynitride with 68% N", "nominal_atomic_percent": {"B": 4.15, "Ba": 2.49, "N": 39.79, "O": 18.72, "Si": 34.85}, "how_its_cells_were_made": "The learned potential PET-MAD-S 1.6 cooled 6 melts of about 100 atoms (starting temperature 4000 to 4300 K) at 110 to 120 K/ps, with its pressure corrected to DFT's, to 45% of their starting temperature, and then to 300 K in a few ps. VASP, in r²SCAN+rVV10 without spin, then relaxed each glass's atoms and volume at 0 K. Springs kept the hot anions from pairing. So fast a quench leaves more disorder than a real glass has, and the composition may really crystallise or unmix.", "caution": "Some of these results are doubtful; see the notes after them.", "cells": 6, "density": {"method": "The volume that VASP's r²SCAN+rVV10 gave after the learned potential's quench.", "known_error": "It was 4% from the measured density (root mean square) in 45 oxide glasses and dense films.", "g_per_cm3": 2.95}, "thermal_conductivity": {"method": "Calculated by the harmonic theory of Allen and Feldman, in r²SCAN+rVV10 without spin, by our plane-wave PAW DFT code. That relaxed each cell's atoms again at its volume, to 0.003 eV/Å, and found its force constants by perturbation theory, at 500 eV and Γ. They were interpolated to 4×4×4 wavevectors, with the long-ranged forces of the Born charges. A mode's diffusivity sums its couplings to the others by the heat flux, and we gave that sum's delta function a Gaussian's standard deviation of 1.7 to 1.8 meV, which is four spacings of the lower half of the modes. The modes have Bose–Einstein statistics, and the structure is frozen at every temperature. Anharmonicity, the long free paths of sound waves, any electrons' heat and a film's interfaces are left out.", "known_error": "It usually reads low, and it failed its check on films. For about 55 bulk oxide glasses at room temperature, it gave a median 0.8 of the measured value, and 0.65 to 1.1 for eight in ten. About a quarter of those were measured as diffusivities, which we multiplied by our own heat capacities. For 19 oxide and nitride films the median was 0.8 too, but that range was 0.5 to 1.6, and it predicted the changes between one laboratory's films no better than assuming none. In–Zn and In–Ga–Zn oxides read 0.45 to 0.75, and no oxide of Hf or Zr could be checked. Other temperatures are nearly unchecked, and the cold values can be much lower still, as Si₃N₄'s was at 100 K.", "numerical_tests": "In tests on three to fourteen oxide cells each, other k-points, a higher cutoff or HSE06 moved the value at 300 K by under 2%. Twice the atoms moved Al₂O₃'s by 2%, and SiO₂'s by −1 ± 8%. VASP's force constants, with our own sum, agreed within 3% in two cells.", "at_300_k_w_per_m_k": 0.991, "its_standard_error_over_the_cells": 0.02, "by_cell_at_300_k_w_per_m_k": {"1": 0.947, "2": 1.02, "3": 0.996, "4": 1.05, "5": 0.964, "6": 0.973}, "thermal_diffusivity_at_300_k_mm2_per_s": 0.529, "by_temperature_w_per_m_k": {"100 K": 0.377, "150 K": 0.597, "200 K": 0.766, "250 K": 0.894, "300 K": 0.991, "400 K": 1.12, "500 K": 1.21, "600 K": 1.26}}, "minimum_thermal_conductivity": {"method": "Cahill and Pohl's formula, for comparison, with the speeds of sound from Voigt's averages of VASP's r²SCAN+rVV10 elastic constants. For those a learned potential proposed how the ions follow a strain.", "known_error": "For about 75 oxides and nitrides, the value at 300 K was a median 1.0 times the measured one, and 0.7 to 1.6 for eight in ten. Such cells' Young's moduli average about a fifth under the measured ones, so the speeds are probably a tenth low.", "longitudinal_and_transverse_speeds_km_per_s": [7.85, 4.52], "at_300_k_w_per_m_k": 1.3, "at_high_temperature_w_per_m_k": 1.7}, "thermodynamics": {"method": "Our harmonic sums over the same r²SCAN+rVV10 modes of our DFT code, at constant volume.", "known_error": "They weren't checked against measurements. They leave out anharmonicity, expansion, the glass transition and the configurational entropy.", "heat_capacity_j_per_g_k": {"100 K": 0.184, "150 K": 0.317, "200 K": 0.439, "250 K": 0.545, "300 K": 0.636, "400 K": 0.773, "500 K": 0.866, "600 K": 0.928}, "vibrational_entropy_at_300_k_j_per_k_and_mole_of_atoms": 11.8, "zero_point_energy_mev_per_atom": 109.0}, "vibrations": {"method": "Our sums over the same harmonic r²SCAN+rVV10 modes and Allen–Feldman diffusivities of our DFT code, with the cells pooled. A participation ratio is 1 where all atoms share a mode's energy equally.", "known_error": "They weren't checked against measurements. In four cells of various glasses, VASP's wavenumbers agreed within about 5 cm⁻¹ (root mean square). So small a cell describes the lowest band poorly, and overstates a localised mode's participation ratio.", "columns": ["per cent of the modes", "their mean diffusivity in mm²/s", "per cent of the conductivity at 300 K", "their mean participation ratio at Γ", "per cent of the infrared intensity at Γ, by the Born charges of every cell"], "by_wavenumber_per_cm": {"0 to 100": [3.4, 0.75, 8.4, 0.06, 0.3], "100 to 200": [8.6, 0.759, 20.8, 0.41, 0.5], "200 to 300": [11.3, 0.671, 22.4, 0.46, 1.2], "300 to 400": [12.9, 0.578, 19.8, 0.48, 3.2], "400 to 500": [11.3, 0.478, 12.5, 0.46, 5.9], "500 to 600": [7.7, 0.387, 5.8, 0.4, 4.6], "600 to 700": [8.1, 0.313, 4.0, 0.33, 6.6], "700 to 800": [8.3, 0.231, 2.4, 0.31, 10.6], "800 to 900": [7.6, 0.198, 1.5, 0.24, 18.1], "900 to 1000": [7.8, 0.224, 1.3, 0.21, 21.1], "1000 to 1100": [5.8, 0.234, 0.8, 0.17, 10.9], "1100 to 1200": [3.8, 0.18, 0.3, 0.1, 8.0], "1200 to 1300": [2.0, 0.138, 0.1, 0.06, 3.7], "1300 to 1400": [0.9, 0.072, 0.0, 0.04, 2.5], "1400 to 1500": [0.4, 0.043, 0.0, 0.02, 1.2], "1500 to 1600": [0.1, 0.016, 0.0, 0.02, 0.2], "1800 to 1900": [0.1, 0.031, 0.0, 0.02, 0.3], "1900 to 2000": [0.2, 0.039, 0.0, 0.02, 1.1]}}, "dielectric_response": {"method": "Perturbation theory in r²SCAN+rVV10 by our DFT code, on a shifted 2×2×2 mesh, with the ions' part from the harmonic modes at Γ. One soft mode can dominate that part in a cell, so these are medians over every cell.", "known_error": "These weren't themselves checked against measurements. In 356 oxide cells both constants were a median 2% above those of a method in VASP, whose static constant erred by about 25% against measured oxides. That one was 1.6 to 1.8 times too high for five of nine films with much La or Zr, and only 0.4 to 0.6 of the four highest measured constants, those of Nb₂O₅, SrTa₂O₆, LaLuO₃ and a bismuth borate.", "electronic_dielectric_constant": 3.37, "static_dielectric_constant": 7.41, "mean_born_charges_e": {"B": 1.95, "Ba": 2.69, "N": -2.26, "O": -1.93, "Si": 3.18}}, "notes_on_the_results": {"caution": ["In these cells, as last relaxed in r²SCAN+rVV10 by our DFT code, boron has only two neighbours within 2 Å at 4 of 25 sites. The learned potential's fast quench often leaves such atoms, which a real glass needn't have. In r²SCAN+rVV10, cells with them typically have a harmonic mode at 1,800 to 2,100 cm⁻¹, which cells without them lack."]}, "run_times": ["r²SCAN+rVV10 relaxation, perturbation theory with a field and Allen–Feldman sums in our DFT code, 6 runs (99 to 101 atoms): 314 to 576 s each on 16 vCPUs (AMD EPYC, Intel Xeon)."]}